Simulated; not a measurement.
{"material": "amorphous Zn₇₂Al₂₈ oxide", "family": "amorphous oxide semiconductors", "design": {"base": "Zn", "second": "Al", "second_percent": 28, "third": null, "third_percent": 0, "fourth": null, "fourth_percent": 0}, "nominal_atomic_percent": {"Al": 13.08, "O": 53.27, "Zn": 33.64}, "method": "One cell of this glass, which learned potentials quenched from the melt and DFT then relaxed. One cell's values scatter about the glass's. Springs kept the hot anions from pairing. So fast a quench leaves more disorder than a real glass has, and the composition may really crystallise or unmix. VASP then calculated the cells in r²SCAN+rVV10 at one k-point, without spin. A cell counts as relaxed if no force is over 0.15 eV/Å. A learned potential proposes how the ions follow a strain or a field, and directions in which it slides are pinned. That can leave one cell's modulus a fifth too high. The moduli are Voigt's averages, an upper bound. Neighbours are counted within 1.32 times the cation's usual distance to its three nearest anions, and their means are over the cations. The mean bond length averages each kind of bond's median. The formation energy is from the elements' crystals and molecules, whose runs had their own cutoff and k-meshes, with no correction. The electrons' responses are plain r²SCAN's. ε∞ is from our DFT code, by perturbation theory on a 3×3×3 mesh, with the cells as VASP had relaxed them. The ions' part of κ is VASP's, with Born charges from a finite field at one k-point. The spectrum is VASP's, of independent electrons on a 3×3×3 mesh, with the empty bands raised by HSE06's shift. Tauc's line is fitted where α is 30,000 to 200,000 per cm, and no gap is given where it ends well below the cells' lowest transitions. The index is at 633 nm, from our DFT code's ε∞, with that spectrum's dispersion.", "check_against_measurements": {"summary": "Against measurements on dense films and bulk glasses of oxides and oxynitrides, this method's mean error, and its root-mean-square error in a change, were: density 1% low and 5% (45 cases); Young's modulus 18% low and 21% (29 cases); index 1% high and 3% (34 cases); dielectric constant κ 3% low and 37% (76 cases); Tauc gap 13% low and 23% (31 cases, and 1 with no value). Over amorphous materials of all sorts, they were 1% high and 2% for 50 bond lengths, and 1% high and 13% for 53 coordination numbers. No formation energy or thermal conductivity was compared. Those cases had ε∞ from VASP's finite field at one k-point, so the index and κ with our DFT code's ε∞ haven't been compared with measurements.", "properties": {"density": {"bar": "met", "least_change_taken_as_resolved": "12%"}, "Young's modulus": {"bar": "missed, with an error in a change of 21% (23% among films), against a bar of 11% and 64% for predicting no change", "least_change_taken_as_resolved": "26%"}, "refractive index": {"bar": "missed, with an error in a change of 4.1% among films, against a bar of 3.5% and 19% for predicting no change", "least_change_taken_as_resolved": "7%"}, "dielectric constant κ": {"bar": "missed, with an error in a change of 37% (45% among films), against a bar of 15% and 90% for predicting no change", "least_change_taken_as_resolved": "57%"}, "mean bond length": {"bar": "missed, with an error in a change of 2.7% among films, against a bar of 2% and 22% for predicting no change", "least_change_taken_as_resolved": "4%"}, "mean coordination number": {"bar": "missed, with an error in a change of 13% (15% among films), against a bar of 10% and 69% for predicting no change", "least_change_taken_as_resolved": "17%"}}}, "atoms_in_the_cell": {"Al": 14, "O": 56, "Zn": 35}, "density_g_per_cm3": 4.708, "youngs_modulus_gpa": 83.627, "mean_coordination": 4.122, "mean_bond_length_angstrom": 1.922, "formation_energy_ev_per_atom": -2.063, "static_dielectric_constant": 11.821, "refractive_index": 1.926, "bulk_modulus_gpa": 83.251, "shear_modulus_gpa": 31.378, "electronic_dielectric_constant": 3.581, "hse06_gap_between_levels_at_gamma_ev": 3.012, "failures": [], "structure_from_the_learned_potential": {"cubic_cell_side_angstrom": 10.863, "positions_angstrom": {"Al": [[1.296, 3.833, 7.181], [0.88, 9.398, 5.529], [8.054, 7.277, 4.136], [4.599, 0.742, 7.397], [6.954, 10.006, 3.077], [6.171, 3.26, 6.622], [5.278, 7.199, 9.321], [0.925, 9.338, 8.662], [0.942, 10.272, 0.725], [10.852, 2.265, 0.67], [6.316, 4.689, 3.899], [5.057, 7.636, 3.814], [9.2, 3.404, 7.137], [0.621, 7.293, 0.212]], "O": [[7.951, 7.517, 5.87], [7.461, 1.299, 9.97], [5.169, 10.459, 0.099], [3.921, 1.171, 8.975], [6.674, 7.548, 10.327], [10.181, 1.476, 10.113], [1.352, 4.982, 8.478], [4.165, 8.022, 2.288], [6.71, 8.264, 3.475], [1.282, 2.085, 7.694], [1.152, 8.58, 1.349], [1.68, 10.453, 9.864], [10.156, 9.708, 0.18], [10.848, 4.972, 3.273], [6.096, 1.636, 7.25], [2.002, 6.719, 3.794], [10.652, 10.753, 5.143], [4.312, 5.817, 9.925], [3.887, 8.196, 9.835], [8.976, 6.787, 8.379], [2.428, 4.431, 5.94], [4.904, 3.083, 0.019], [3.242, 4.059, 2.631], [6.672, 3.565, 2.56], [10.257, 9.915, 8.066], [5.953, 3.257, 4.898], [10.625, 3.961, 6.281], [7.845, 5.577, 3.706], [1.645, 2.626, 0.187], [1.0, 7.707, 9.365], [7.176, 4.642, 10.119], [3.111, 6.921, 7.093], [9.011, 1.642, 7.093], [0.095, 0.849, 1.848], [5.871, 6.988, 7.66], [5.199, 5.973, 4.456], [2.5, 10.858, 1.557], [1.877, 6.111, 0.649], [7.724, 9.922, 7.093], [4.981, 4.199, 7.45], [5.344, 10.714, 3.172], [7.769, 9.909, 1.501], [9.795, 6.823, 0.44], [2.14, 9.834, 4.271], [7.677, 4.174, 6.749], [1.799, 9.704, 7.074], [9.438, 7.963, 3.321], [4.698, 8.646, 5.231], [0.322, 7.742, 5.717], [9.613, 3.904, 8.738], [1.521, 2.113, 4.394], [4.868, 9.879, 7.714], [9.541, 3.37, 1.018], [7.936, 0.238, 4.059], [9.176, 2.62, 3.875], [3.673, 0.938, 5.931]], "Zn": [[9.136, 8.461, 7.357], [1.875, 6.385, 5.717], [2.959, 3.516, 4.384], [8.835, 0.157, 10.799], [6.491, 3.953, 0.829], [1.747, 1.083, 6.08], [6.278, 8.706, 6.627], [7.255, 2.118, 3.881], [7.6, 6.06, 7.17], [3.25, 3.224, 0.965], [4.113, 10.459, 4.642], [5.517, 1.368, 10.31], [3.75, 10.067, 9.597], [9.841, 0.827, 3.469], [10.826, 6.816, 3.957], [1.778, 0.732, 3.125], [3.518, 8.76, 6.885], [10.474, 5.662, 8.66], [0.005, 3.421, 4.456], [4.218, 10.115, 1.734], [8.245, 6.37, 10.224], [2.243, 8.401, 2.918], [9.383, 8.505, 1.49], [4.579, 5.813, 6.476], [1.743, 5.297, 2.408], [8.614, 3.128, 10.142], [10.452, 1.015, 8.28], [2.104, 1.639, 9.474], [9.059, 4.298, 2.637], [8.857, 0.034, 5.861], [5.247, 4.259, 9.319], [2.569, 6.391, 8.95], [6.56, 9.201, 0.217], [7.536, 0.673, 8.136], [3.583, 7.043, 0.624]]}}, "structure_relaxed_by_dft": {"cubic_cell_side_angstrom": 10.79, "positions_angstrom": {"Al": [[1.353, 3.787, 7.121], [0.851, 9.307, 5.498], [7.964, 7.233, 4.065], [4.54, 0.818, 7.313], [6.89, 9.975, 3.04], [6.119, 3.247, 6.558], [5.259, 7.138, 9.25], [0.894, 9.247, 8.622], [0.916, 10.191, 0.702], [10.775, 2.283, 0.694], [6.174, 4.653, 3.84], [4.993, 7.61, 3.78], [9.155, 3.404, 7.0], [0.638, 7.157, 0.258]], "O": [[7.875, 7.464, 5.792], [7.41, 1.326, 9.908], [5.13, 10.386, 0.052], [3.892, 1.25, 8.896], [6.66, 7.5, 10.241], [10.144, 1.503, 10.044], [1.387, 4.905, 8.445], [4.131, 7.993, 2.248], [6.637, 8.238, 3.41], [1.284, 2.052, 7.639], [1.094, 8.506, 1.354], [1.671, 10.379, 9.786], [10.074, 9.642, 0.114], [0.022, 4.952, 3.228], [6.082, 1.62, 7.147], [2.023, 6.706, 3.816], [10.582, 10.686, 5.117], [4.316, 5.767, 9.903], [3.861, 8.137, 9.736], [8.923, 6.733, 8.291], [2.522, 4.357, 5.908], [4.869, 3.056, 0.095], [3.339, 3.925, 2.813], [6.547, 3.47, 2.571], [10.175, 9.837, 7.993], [5.682, 3.251, 4.863], [10.617, 3.981, 6.217], [7.714, 5.544, 3.596], [1.653, 2.633, 0.266], [0.98, 7.611, 9.331], [7.127, 4.606, 10.048], [3.052, 6.87, 7.059], [8.958, 1.644, 7.025], [0.058, 0.832, 1.83], [5.803, 6.935, 7.581], [5.129, 5.966, 4.427], [2.467, 10.768, 1.534], [1.907, 6.02, 0.741], [7.647, 9.844, 7.061], [4.95, 4.147, 7.442], [5.297, 10.723, 3.126], [7.723, 9.915, 1.479], [9.734, 6.724, 0.468], [2.123, 9.781, 4.268], [7.627, 4.15, 6.548], [1.771, 9.652, 7.027], [9.364, 7.926, 3.286], [4.654, 8.64, 5.177], [0.268, 7.665, 5.707], [9.507, 3.919, 8.611], [1.548, 2.093, 4.363], [4.781, 9.885, 7.613], [9.428, 3.346, 1.029], [7.866, 0.248, 4.05], [9.098, 2.644, 3.911], [3.648, 1.113, 5.817]], "Zn": [[9.078, 8.383, 7.256], [1.826, 6.278, 5.698], [3.344, 3.151, 4.593], [8.776, 0.206, 10.768], [6.494, 3.921, 0.843], [1.653, 1.008, 6.024], [6.214, 8.652, 6.558], [7.17, 2.102, 3.839], [7.527, 6.012, 7.104], [3.255, 3.166, 1.113], [4.074, 10.449, 4.602], [5.469, 1.377, 10.244], [3.71, 10.018, 9.483], [9.764, 0.859, 3.466], [10.762, 6.78, 3.903], [1.76, 0.757, 3.076], [3.481, 8.686, 6.827], [10.447, 5.641, 8.56], [0.098, 3.408, 4.393], [4.195, 10.045, 1.686], [8.218, 6.303, 10.136], [2.214, 8.371, 2.897], [9.334, 8.458, 1.451], [4.458, 5.704, 6.409], [1.895, 5.193, 2.542], [8.565, 3.114, 10.028], [10.382, 1.003, 8.218], [2.084, 1.681, 9.447], [9.007, 4.316, 2.634], [8.777, 0.034, 5.832], [5.177, 4.171, 9.3], [2.582, 6.333, 8.92], [6.547, 9.162, 0.179], [7.483, 0.662, 8.097], [3.59, 6.977, 0.621]]}}, "run_times": ["melt and quench on the learned potential PET-MAD-S 1.6, 6 runs (96 to 105 atoms): 1,821 to 3,341 s each on 16 vCPUs (AMD EPYC, Intel Xeon).", "r²SCAN response to a field in our DFT code, 4 runs (96 to 105 atoms): 25 to 30 s each on one H100."]}